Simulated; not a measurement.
{"film": "amorphous La₂O₃", "guest": "Zr", "charge": "+4", "method": "Plane-wave PAW DFT in our DFT code, at Γ, in fixed periodic cells with one added atom of the guest. Many starts were proposed by a learned potential, and r²SCAN found every structure here, with a cutoff of 330 eV, coarse grids and a held total spin. Energies are single points at those structures, with a free spin and the program's search for lower electronic states, in r²SCAN, r²SCAN+rVV10 and PBEsol at 570 eV, and in HSE06 and DD-PBE0 at 510 eV. (The cutoffs are smooth, and the program's warnings quote their upper ends, 10% higher.) Another method may prefer another site, spin or path than r²SCAN's. DD-PBE0 is PBE0 with 1/ε∞ of exact exchange, here 0.24. A full shell with a wide gap was tested for a magnetic state only in r²SCAN. There is no spin–orbit coupling, and no thermal or zero-point term. A cell's highest filled and lowest empty Kohn–Sham levels are given where they lie at the guest, shifted for its images, which can put them outside the gap.", "cells": "The film is modelled by 6 periodic cells, with no surface, which were chosen from 9 for a low energy and a wide gap. First the learned potential PET-MAD-S 1.6 quenched them from the melt at a median rate of about 400 K/ps, with springs to keep hot anions from pairing. r²SCAN, in an earlier build of our DFT code, then aged each by keeping whichever of over 100 local disturbances lowered it, and r²SCAN+rVV10 relaxed it to zero stress. This record uses 1 of them. Cell 1 is left out, as its film partly crystallised during the searches. Cell 2 is left out, as its film partly crystallised during the searches.", "check_against_measurements": "This film and charge haven't been checked. In the method's main check, which it missed, singly charged ions' barriers in SiO₂ and As₂Se₃ were about a quarter too low. Six looser comparisons were from 56% too low to 31% too high, and four disputed or doubtful measurements were missed by factors of 2 to 9.", "known_errors": "Cells' barriers scatter by a median 21% of their mean. A missed chain leaves a barrier too high, and a missed site too low. Searched twice as hard from another seed, 11 barriers under 2.8 eV moved by a mean of 7% (37% at worst). Higher ones are usually too high: 11 moved by a mean of 12% (39% at worst), mostly downwards. The RPA, at r²SCAN's structures, differed from 113 full shells' barriers by a mean of 4%, and VASP's r²SCAN from 14 barriers by 1%. In cells four times as large, 9 barriers at charge +1 moved by a mean of 1.4%, and 3 other saddles weren't found again. Real films have rarer and deeper traps, and other defects, than a few small cells do.", "film_alone": {"atoms_in_a_cell": {"La": 42, "O": 63}, "density_g_per_cm3": 6.12, "r²SCAN_permittivity_at_Γ_as_a_median_of_three_cells": {"static": 26.45, "optical": 4.24}, "gap_at_Γ_eV": {"r²SCAN": 3.68, "r²SCAN+rVV10": 3.57, "PBEsol": 3.22, "HSE06": 4.67, "DD-PBE0": 5.32}}, "definitions": "A cell's barrier is the highest top on the lowest chain of hops found that takes the guest from its lowest site to a site at least 10 Å away, and counts from the lowest site. The search, in r²SCAN, pulled the guest from the low sites in many directions, ran elastic bands between some of them, converged the saddles that mattered, and relaxed to both sides of each. The other methods were run only at the first site and r²SCAN's one or two highest tops, so they can miss their own highest. It's that atom's own barrier, with no field and no other defect. The charge is the whole cell's, and the barrier has no correction for its images. The film's strain energy is that of its atoms as they stand, with the guest taken away, over the untouched film. Its lasting change compares the last site with the first, each emptied and relaxed. Two of the film's atoms count as bonded up to 0.33 Å over their covalent radii's sum, unless both are Si, Ge, B or P and they share two or more N, O or C neighbours. A bond is listed as broken or made only if their distance also changes by over 0.5 Å, and a metal's contacts with metals, Si or Ge aren't listed.", "this_charge's_mean_energy_over_the_stablest_at_mid-gap_eV": {"r²SCAN": 0.0, "HSE06": 0.0}, "mean_barrier_eV": {"r²SCAN": 4.48, "r²SCAN+rVV10": 4.55, "PBEsol": 3.89, "HSE06": 4.31, "DD-PBE0": 4.36}, "methods_spread_percent_of_r²SCAN's": 15, "rates": {"about": "log₁₀ of the rate a second of such a move, from each method's mean barrier, with an assumed prefactor of 10¹³ a second, no field, and the film and the charge unchanged. An error of 0.2 eV is 1.5 powers of ten at 400 °C.", "100 °C": {"r²SCAN": -47.5, "r²SCAN+rVV10": -48.5, "PBEsol": -39.5, "HSE06": -45.2, "DD-PBE0": -45.9, "r²SCAN's_slowest_and_fastest_cells": [-47.6, -47.6]}, "400 °C": {"r²SCAN": -20.5, "r²SCAN+rVV10": -21.1, "PBEsol": -16.1, "HSE06": -19.3, "DD-PBE0": -19.6, "r²SCAN's_slowest_and_fastest_cells": [-20.6, -20.6]}}, "by_cell": {"cell 3": {"search": "5 paths that a learned potential proposed, 102 pulls and 7 bands met 136 sites and 25 converged saddles, in 11,389 force calls, of which the last 5,128 gained little or nothing.", "barrier_eV": {"r²SCAN": 4.48, "r²SCAN+rVV10": 4.55, "PBEsol": 3.89, "HSE06": 4.31, "DD-PBE0": 4.36}, "r²SCAN": {"lowest_site": {"film's_bonds_changed": {"broken": {"La–O": 5}, "made": {"La–O": 5}}, "neighbours_Å": "O 2.06, O 2.06, O 2.11, O 2.15, O 2.21, O 2.22", "guest's_Bader_charge_e": 2.6, "cell's_moment_μB": 0, "film's_strain_energy_eV": 9.67, "atoms_within_3.6_Å_of_the_guest_xyz": "O -1.19 1.46 -0.84; O -0.44 -1.35 -1.50; O 1.72 0.53 -1.10; O -1.34 -0.41 1.63; O 1.20 -1.63 0.90; O 0.85 1.40 1.51; La 3.09 0.02 0.86; La -1.25 2.87 1.08; La 0.65 -3.23 -0.80"}, "highest_top": {"distance_from_the_lowest_site_Å": 8.4, "film's_bonds_changed_since_then": {"broken": {"La–O": 12}, "made": {"La–O": 10}}, "neighbours_Å": "O 1.96, O 1.96, O 1.97, O 1.97", "guest's_Bader_charge_e": 2.39, "cell's_moment_μB": 0, "film's_strain_energy_eV": 10.91, "atoms_within_3.6_Å_of_the_guest_xyz": "O -1.47 1.08 -0.72; O -0.94 -1.61 0.59; O 1.50 -0.13 -1.27; O 0.58 1.21 1.44; La 0.39 -2.36 -2.02; La -0.61 -0.77 3.09; La -0.42 3.20 0.45; La -3.19 -0.82 -0.67; La 3.02 1.64 0.35; O 1.71 -3.10 -0.34"}, "hops": [{"top_eV": 3.5, "neighbours_at_the_top_Å": "O 1.94, O 2.04, O 2.04, O 2.06, O 2.49, O 2.60", "next_site_eV": 2.64, "neighbours_there_Å": "O 2.01, O 2.01, O 2.03, O 2.11, O 2.19, O 2.48", "guest_moves_Å": 3.0, "film's_largest_move_Å": 2.4, "lesser_sites_passed": 3}, {"top_eV": 3.61, "neighbours_at_the_top_Å": "O 1.98, O 1.99, O 2.03, O 2.13, O 2.25, La 2.95", "next_site_eV": 2.5, "neighbours_there_Å": "O 1.98, O 2.03, O 2.06, O 2.09, O 2.13", "guest_moves_Å": 1.5, "film's_largest_move_Å": 1.8, "lesser_sites_passed": 1}, {"top_eV": 3.19, "top_is": "the highest point of a pull or a band, as no saddle converged", "neighbours_at_the_top_Å": "O 2.00, O 2.01, O 2.03, O 2.04, O 2.43", "next_site_eV": 0.56, "neighbours_there_Å": "O 2.02, O 2.08, O 2.10, O 2.19, O 2.23, O 2.25", "guest_moves_Å": 1.4, "film's_largest_move_Å": 2.0}, {"top_eV": 3.9, "neighbours_at_the_top_Å": "O 1.97, O 2.06, O 2.08, O 2.10, O 2.20, La 2.98", "next_site_eV": 0.81, "neighbours_there_Å": "O 1.98, O 2.09, O 2.13, O 2.14, O 2.15, O 2.74", "guest_moves_Å": 4.3, "film's_largest_move_Å": 3.6, "lesser_sites_passed": 5}, {"top_eV": 3.16, "neighbours_at_the_top_Å": "O 1.96, O 1.98, O 2.02, O 2.07, O 2.96", "next_site_eV": 1.3, "neighbours_there_Å": "O 2.05, O 2.07, O 2.12, O 2.12, O 2.17, O 2.20", "guest_moves_Å": 2.6, "film's_largest_move_Å": 2.9, "lesser_sites_passed": 5}, {"top_eV": 4.48, "neighbours_at_the_top_Å": "O 1.96, O 1.96, O 1.97, O 1.97", "next_site_eV": 3.46, "neighbours_there_Å": "O 1.97, O 1.99, O 2.04, O 2.12, O 2.12", "guest_moves_Å": 3.5, "film's_largest_move_Å": 1.7, "lesser_sites_passed": 4}], "film's_bonds_changed_at_the_end": {"broken": {"La–O": 15}, "made": {"La–O": 10}}, "lasting_change_in_the_film_eV": -0.8}}}, "run_times": ["further relaxations at one charge, in r²SCAN at the searches' cutoff, in our DFT code (106 atoms): 141 s on one H100.", "a stretch of the search for hops, in r²SCAN at the searches' cutoff, in our DFT code, 2 runs (106 atoms): 445 to 666 s each on one H100.", "searches for saddles and their ends with a learned potential, and not DFT, 2 runs (106 atoms): 747 to 836 s each on one shared H100.", "saddles from proposed paths, in r²SCAN at the searches' cutoff, in our DFT code (106 atoms): 292 s on one H100.", "single points in r²SCAN, with the search for lower states, in our DFT code, 4 runs (105 to 106 atoms): 106 to 972 s each on 8 vCPUs (AMD EPYC 9755).", "single points in r²SCAN, then r²SCAN+rVV10, then PBEsol, with the search for lower states, in our DFT code, 2 runs (106 atoms): 201 to 263 s each on 8 vCPUs (AMD EPYC 9755).", "single points in HSE06, then DD-PBE0, with the search for lower states, in our DFT code, 2 runs (106 atoms): 20 to 22 s each on one H100.", "relaxations of the film with the guest taken out, in r²SCAN at the searches' cutoff, in our DFT code (105 atoms): 1,359 s on 4 vCPUs (AMD EPYC 9755)."]}